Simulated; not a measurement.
{"formula": "La3Cu2In7", "space_group": "R-3m", "property": "Bader charges", "method": {"name": "r²SCAN, with Bader's analysis of the density", "program": "our DFT code", "known_error": "In our tests on over 100 crystals, our DFT code's and VASP's mean charges of an element differed by 0.01 e in the median, and by about 0.3 e at most, in perchlorates, where our DFT code's match a calculation with all the electrons."}, "notes": ["Sites are numbered by element in the order of the structure's list, and are given only where an element's atoms differ by 0.05 e or more.", "A Bader charge is not an oxidation state: in a salt it's usually smaller, and in an alloy it also counts how the atoms share the space.", "Our own script averages the atoms' charges, and gives any maximum of the density on a bond between two like atoms of a non-metal or metalloid to those atoms.", "Electrons between the atoms, as in an electride, count as an atom's unless the density has a maximum there."], "caution": "The crystal's structure or ground state is in some doubt; see the notes after the results.", "values": {"mean_charges_e": {"La": 1.25, "Cu": -0.43, "In": -0.41}, "charges_of_unlike_sites_e": {"La1": 1.38, "La2": 1.18, "In1": -0.5, "In2": -0.4}, "mean_basin_volumes_Å3": {"La": 25.9, "Cu": 17.4, "In": 25.6}}, "structure": {"cell": {"a": 6.073, "c": 27.413}, "sites": [["La", "3a", 0, 0, 0], ["La", "6c", 0, 0, 0.1414], ["Cu", "6c", 0, 0, 0.3361], ["In", "3b", 0, 0, 0.5], ["In", "18h", 0.1628, 0.8372, 0.258]], "relaxed_in": "r²SCAN", "starting_structure": "a calculated one from the Alexandria database"}, "ground_state": {"method": "r²SCAN", "program": "our DFT code", "energy_above_hull_meV_per_atom": 50, "magnetic_order": "none"}, "notes_on_the_results": {"notes": ["The remaining notes are on the crystal's structure and ground state.", "Another structure of this formula, one from Alexandria in space group Cmmm, lies 22 meV per atom below the crystal."]}, "run_times": {"this_property": ["Our DFT code, r²SCAN single point with Bader charges (12 atoms, 320 k-points): 31 s on 4 vCPUs (Intel Xeon)."]}}